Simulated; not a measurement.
{"formula": "Ca2NpO5", "space_group": "C2/c", "property": "relaxed structure and formation energy", "method": {"name": "r²SCAN+U (U = 1 eV on Np)", "program": "dft", "known_error": "On 18 oxides and halides of Np and Pu in our tests, each left out of the fit of its elements' energies, it missed measured formation enthalpies by 0.04 eV per atom on average, but, partly against estimated enthalpies, it put some halides 0.05 to 0.27 too low."}, "notes": ["A learned potential took the relaxation's first steps, and DFT finished it. No distortion of lower symmetry was looked for, except any that an order of spins or orbitals brings, so the crystal may be unstable against one.", "The values with spin–orbit coupling rest on a further run, with no atom moved and the spins started along c. All the others leave it out.", "The hull is built from a list of measured and predicted phases of these elements, in the same method. Most of those were relaxed by a learned potential and then loosely by DFT, which in a few left the potential's cell as it was.", "The energies of the metals with a U, and of O₂, F₂ and Cl₂, each have a shift that is fitted to measured formation enthalpies.", "A label such as O1 counts that element's sites, in the structure's order.", "The formation energy is relative to fcc Ca, Np's fitted energy and O₂'s fitted energy.", "The moments on neptunium are the spins alone, without the orbital moment, which opposes the spin and is usually as large or larger. The real moments on neptunium, and their order, may be quite different, or they may vanish.", "Neptunium has no stable isotope, so this crystal is radioactive.", "The formation energy isn't corrected for spin–orbit coupling.", "In our tests on NpO₂ and PuO₂, the gap in r²SCAN+U was 0.9 to 1.4 eV too narrow (against the measured gaps in McCleskey et al., J. Appl. Phys. 113, 013515, 2013).", "With spin–orbit coupling a gap in r²SCAN+U is usually too narrow, so it needn't be nearer the real one than the gap without.", "r²SCAN+U can choose the wrong magnetic order, or give one to a crystal that really has none."], "caution": "Some of these results are doubtful; see the notes after them.", "values": {"formation_energy_eV_per_atom": -3.261, "energy_above_hull_meV_per_atom": 12, "band_gap_eV": 2.76, "gap_is_direct": true, "least_direct_gap_eV": 2.76, "density_g_per_cm3": 5.48, "volume_Å3_per_atom": 15.04, "magnetic_order": "antiferromagnetic", "kind_of_order_is_decided_in_this_method": false, "net_moment_μB_per_formula_unit": 0.0, "band_gap_with_spin_orbit_eV": 2.28, "dimensions_of_bonding": 3, "is_polar": false, "nearest_neighbours_Å": {"Np–O": 1.99, "Ca–O": 2.26}, "neighbours": {"Ca": "6 O at 2.26 to 2.60 Å [CaO₆ octahedron, uneven bonds, angles 69 to 120°]", "Np": "6 O (2 at 1.99, 2 at 2.01 and 2 at 2.24 Å) [NpO₆ octahedron, uneven bonds, angles 84 to 96°]", "O1": "2 Np at 2.24 Å and 2 Ca at 2.39 Å", "O2": "1 Np at 2.01 Å and 3 Ca (1 at 2.33, 1 at 2.40 and 1 at 2.60 Å)", "O3": "1 Np at 1.99 Å and 2 Ca at 2.26 and 2.30 Å"}, "shortest_distances_of_other_pairs_Å": {"Ca–Ca": 3.23, "Ca–Np": 3.45, "Np–Np": 3.96}, "lowest_mixture_of_other_formulas": [{"formula": "Ca3NpO6", "space_group": "R-3", "share_of_atoms": 0.625, "formation_energy_eV_per_atom": -3.321, "structure_is_by_analogy": true}, {"formula": "CaNpO4", "space_group": "P2_1/c", "share_of_atoms": 0.375, "formation_energy_eV_per_atom": -3.193, "structure_is_from": "Alexandria"}], "energy_above_that_mixture_meV_per_atom": 12}, "structure": {"cell": {"a": 11.899, "b": 5.605, "c": 7.928, "beta": 114.48}, "sites": [["Ca", "8f", 0.1375, 0.4997, 0.2563], ["Np", "4a", 0, 0, 0], ["O", "4e", 0, 0.1846, 0.25], ["O", "8f", 0.072, 0.3089, 0.9604], ["O", "8f", 0.1668, 0.1393, 0.6438]], "relaxed_in": "r²SCAN+U (U = 1 eV on Np)", "before_relaxation": {"source": "a calculated one from the Alexandria database", "space_group": "C2/c", "cell": {"a": 11.964, "b": 5.648, "c": 7.983, "beta": 113.9}, "sites": [["Ca", "8f", 0.1376, 0.4998, 0.2539], ["Np", "4a", 0, 0, 0], ["O", "4e", 0, 0.1829, 0.25], ["O", "8f", 0.0721, 0.3084, 0.9598], ["O", "8f", 0.1667, 0.1384, 0.6419]]}}, "notes_on_the_results": {"notes": ["The lowest orders that were compared lie within 1 meV per magnetic atom of each other, so in this method the crystal would order only below about 10 K, if at all, unless other pairs of spins couple more strongly.", "Through its 6 O, Ca shares a face with 1 Ca, edges with 1 Ca and 2 Np, and corners with 4 Ca (Ca–O–Ca 114 to 118°) and 3 Np. Through its 6 O, Np shares edges with 4 Ca, and corners with 6 Ca and 2 Np (Np–O–Np 125°).", "Another structure of this formula, one built by analogy in space group P2_1/c, lies 12 meV per atom below the crystal. That structure has a formation energy of −3.274 eV per atom and 14.4 Å³ per atom, and is listed with 32 atoms in its primitive cell. On its own mesh of k-points, that structure's gap is 2.6 eV in r²SCAN+U (a full calculation may find another magnetic order, and a gap that differs by about 1 eV).", "The magnetic order is undecided, since the lowest states are too close to rank with confidence.", "The gap depends on the order: in r²SCAN+U and on the same k-points, another state, with a net moment of 1.0 μB per formula unit, has a gap that is 0.17 eV narrower.", "Occupations of the f shells' natural orbitals, out of 1 for each spin, with U = 1 eV on Np: Np, majority 1.00, 0.43, 0.41, 0.25, 0.16, 0.13, 0.11 and minority 0.32, 0.30, 0.18, 0.15, 0.12, 0.10, 0.00. These 5f orbitals are found without spin–orbit coupling, which would mix them, so the real states are combinations of them.", "The electrons with a U may settle in several states, and this is the lowest that a search found in this cell.", "The band gap is direct, at the zone-boundary point k = (1, 0, 0). The conduction bands are as low at the zone-boundary point k = (0.5, 0.5, 0), to within 0.01 eV. Here k is in the reciprocal axes of the conventional cell."]}, "run_times": {"relaxation_and_ground_state": ["The learned potential PET-OMat, first guess at the structure, which DFT may not use (16 atoms): 7 s on 4 vCPUs (Intel Xeon).", "r²SCAN+U single point, 10 runs: from 11 s (16 atoms, 30 k-points, light settings) to 70 s (32 atoms, 15 k-points, spin-polarised, light settings) on 4 vCPUs (Intel Xeon), summing to 6.8 min.", "r²SCAN+U single point, 8 runs (spin-polarised): from 16 s (32 atoms, 18 k-points, light settings) to 93 s (16 atoms, 200 k-points) on 16 vCPUs (Intel Xeon), summing to 4.9 min.", "r²SCAN+U search for the lowest filling of the orbitals, 2 runs (16 atoms, 12 k-points, spin-polarised, light settings): 31 s to 2.4 min each on 4 vCPUs (Intel Xeon).", "r²SCAN+U relaxation (16 atoms, 45 k-points, spin-polarised, 7 steps): 68 s on 16 vCPUs (Intel Xeon).", "r²SCAN+U single point with band energies, 3 runs (16 atoms, spin-polarised): from 21 s (30 k-points, bands at 13 k-points) to 99 s (200 k-points, bands at 160 k-points) on 16 vCPUs (Intel Xeon), summing to 3.4 min.", "r²SCAN+U+SOC single point with band energies, 2 runs (16 atoms, 30 k-points): 69 s (bands at 13 k-points) and 7.0 min (with a search for the band edges over many further k-points) on 16 vCPUs (Intel Xeon).", "Together these used 5.4 vCPU-hours."]}}